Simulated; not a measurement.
{"material": "amorphous Si₆₉N₁₆H₁₅ at 2.211 g/cm³", "nominal_atomic_percent": {"H": 15.0, "N": 16.0, "Si": 69.0}, "how_its_cells_were_made": "Learned potentials (NEPs) cooled 6 melts of about 110 atoms (starting temperature 2600 to 3100 K) at 6.2 to 22 K/ps, at the stated density. Of several coolings of each, the amorphous one of lowest energy was annealed by the learned potential PET-MAD. The amorphous ones were 6 from NEP89. VASP, in r²SCAN+rVV10 without spin, then relaxed each glass's atoms at 0 K. Springs hindered gas molecules from forming while it was hot, and where there is Si they also hinder any O from bonding to C or H. The density is an input. So fast a quench leaves far more dangling bonds than a real film has, and the composition may really crystallise or unmix.", "cell": "Number 4 of 6. One cell's values scatter about the glass's.", "atoms_in_the_cell": {"H": 17, "N": 17, "Si": 75}, "structure": {"method": "A learned potential's quench, last relaxed in r²SCAN+rVV10 by our DFT code.", "cubic_cell_side_angstrom": 12.105, "positions_angstrom": {"H": [[3.51, 11.55, 11.13], [1.51, 7.69, 6.81], [10.94, 11.83, 6.57], [1.21, 5.87, 3.92], [4.7, 0.53, 9.43], [11.83, 9.09, 5.53], [9.48, 10.0, 7.56], [5.77, 10.87, 11.23], [3.4, 10.87, 7.97], [1.86, 1.25, 6.86], [1.93, 1.81, 8.93], [4.37, 8.84, 0.45], [3.46, 9.35, 5.92], [0.54, 11.74, 5.05], [6.46, 1.04, 5.05], [1.7, 8.84, 4.52], [0.66, 11.04, 8.85]], "N": [[2.78, 11.84, 1.56], [8.48, 11.6, 5.55], [6.48, 0.25, 7.5], [4.41, 2.16, 7.39], [0.04, 11.42, 1.96], [1.4, 1.42, 3.29], [3.08, 11.47, 4.39], [9.98, 9.73, 3.76], [2.12, 1.52, 5.92], [7.37, 10.46, 3.23], [11.16, 7.17, 3.76], [9.18, 0.92, 8.13], [9.51, 7.96, 5.8], [5.03, 10.51, 2.54], [3.75, 11.52, 7.27], [5.65, 10.69, 5.38], [9.42, 0.11, 2.79]], "Si": [[5.9, 9.82, 3.9], [3.21, 4.29, 2.63], [10.24, 1.65, 9.4], [11.64, 3.52, 8.75], [9.67, 0.49, 6.46], [11.59, 3.9, 4.87], [3.27, 4.32, 10.2], [4.12, 3.95, 0.35], [0.32, 5.84, 0.8], [6.19, 5.22, 8.51], [8.97, 5.07, 10.88], [1.72, 0.44, 4.68], [10.29, 5.62, 3.99], [10.71, 8.53, 4.74], [2.88, 4.6, 6.51], [4.82, 0.57, 7.96], [9.62, 2.48, 5.14], [9.91, 2.88, 1.19], [10.61, 8.99, 10.54], [10.18, 9.33, 2.06], [6.89, 6.29, 4.07], [6.59, 8.13, 10.07], [7.09, 11.34, 11.77], [3.92, 7.42, 0.47], [6.1, 4.35, 5.1], [8.69, 7.97, 0.96], [7.04, 1.47, 10.76], [3.94, 10.74, 5.76], [8.42, 5.27, 7.48], [8.71, 6.46, 5.47], [4.36, 3.73, 8.18], [1.25, 0.53, 1.81], [6.84, 5.89, 10.61], [7.51, 1.46, 8.24], [9.45, 8.52, 7.42], [3.54, 2.49, 5.88], [2.07, 8.73, 3.07], [10.18, 5.34, 8.98], [9.27, 4.95, 1.98], [6.46, 11.43, 2.05], [4.19, 8.48, 9.32], [0.56, 4.6, 6.89], [4.53, 6.06, 5.83], [5.19, 7.21, 7.67], [11.01, 7.5, 8.79], [0.95, 6.78, 7.86], [1.04, 1.73, 11.91], [0.09, 3.48, 1.13], [2.68, 6.55, 9.53], [8.86, 1.76, 2.92], [8.28, 9.34, 11.22], [3.35, 0.5, 0.07], [7.4, 7.63, 7.98], [12.1, 10.71, 10.15], [6.78, 11.92, 5.85], [1.08, 3.15, 3.21], [0.63, 9.07, 11.64], [7.75, 3.28, 6.49], [5.3, 1.93, 0.26], [1.47, 2.86, 9.91], [5.56, 5.77, 0.38], [3.39, 10.82, 2.78], [0.55, 6.81, 2.96], [0.32, 9.69, 1.74], [6.37, 1.68, 2.42], [4.79, 2.88, 3.85], [11.23, 0.45, 11.27], [10.45, 11.6, 1.47], [3.54, 6.79, 2.64], [8.85, 10.99, 3.93], [10.18, 6.29, 0.33], [8.96, 2.75, 11.14], [5.04, 7.61, 4.18], [7.34, 6.23, 1.85], [1.82, 7.07, 11.58]]}}, "density": {"method": "It's an input.", "g_per_cm3": 2.21}, "pressure": {"method": "The static pressure at that density, in r²SCAN+rVV10 by our DFT code.", "known_error": "It was within 1.5 GPa of VASP's in 19 films. It depends on the quench, and isn't a prediction of a deposited film's stress.", "gpa": 0.2}, "thermal_conductivity": {"method": "Calculated by the harmonic theory of Allen and Feldman, in r²SCAN+rVV10 without spin, by our plane-wave PAW DFT code. That relaxed the cell's atoms again at its volume, to 0.003 eV/Å, and found its force constants by perturbation theory, at 500 eV and the k-point (¼, ¼, ¼). They were interpolated to 4×4×4 wavevectors. The long-ranged forces of the Born charges are left out in this cell, where the filled and empty levels at that k-point, which may be a defect's, lie within 0.5 eV, and the levels there are smeared by 0.05 eV. A mode's diffusivity sums its couplings to the others by the heat flux, and we gave that sum's delta function a Gaussian's standard deviation of 1.2 meV, which is four spacings of the lower half of the modes. The modes have Bose–Einstein statistics, and the structure is frozen at every temperature. Anharmonicity, the long free paths of sound waves, any electrons' heat and a film's interfaces are left out.", "known_error": "It failed its check, and can read far too low. For 17 films of silicon nitride, silicon and carbon at room temperature, it gave a median 0.7 of the measured value, and 0.4 to 1.0 for eight in ten. It told them apart no better than one constant does. Hydrogenated silicon came out at a third of the measured value, and a bulk diamond-like carbon at under a tenth. Three carbon films read 0.8 to 1.5 at room temperature, and 0.4 to 0.9 at 100 K.", "cautions": ["Some of these results are doubtful; see the notes after them."], "at_300_k_w_per_m_k": 0.594, "along_x_y_and_z_at_300_k_w_per_m_k": [0.658, 0.532, 0.591], "by_temperature_w_per_m_k": {"100 K": 0.345, "150 K": 0.458, "200 K": 0.526, "250 K": 0.567, "300 K": 0.594, "400 K": 0.625, "500 K": 0.641, "600 K": 0.65}, "notes_on_the_results": {"cautions": ["In this cell, halving or doubling the Gaussian changes the value at 100 K by 11%."]}}, "run_times": ["r²SCAN+rVV10 relaxation, perturbation theory and Allen–Feldman sums in our DFT code (109 atoms): 743 s on 16 vCPUs (AMD EPYC)."]}